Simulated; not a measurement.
{"formula": "Rb3MnO3", "space_group": "P2_1/c", "property": "band gap", "method": {"name": "HSE06, without phonons or spin–orbit coupling", "program": "dft", "known_error": "In our tests on 44 magnetic insulators of 3d metals, HSE06 missed the measured gap, mostly an edge of absorption, by 0.7 eV on average, and was usually too wide."}, "notes": ["Excitations within a partly filled d shell can absorb light far below this gap.", "The remaining notes are on the crystal's structure and ground state.", "r²SCAN+U can choose the wrong magnetic order, or give one to a crystal that really has none."], "values": {"band_gap_eV": 3.0, "gap_type": "direct", "valence_top_at": "Γ", "conduction_bottom_at": "Γ", "least_direct_gap_eV": 3.0, "sizes_of_the_largest_moments_within_atomic_spheres_μB": {"Mn": 3.12}}, "structure": {"cell": {"a": 6.911, "b": 11.839, "c": 7.042, "beta": 98.7}, "sites": [["Rb", "4e", 0.0083, 0.2251, 0.0717], ["Rb", "4e", 0.3432, 0.512, 0.6436], ["Rb", "4e", 0.469, 0.2094, 0.4967], ["Mn", "4e", 0.156, 0.5035, 0.1552], ["O", "4e", 0.1031, 0.0713, 0.4062], ["O", "4e", 0.2693, 0.1164, 0.802], ["O", "4e", 0.2998, 0.6246, 0.2711]], "relaxed_in": "r²SCAN+U (U = 1.7 eV on Mn)", "starting_structure": "a calculated one from the Materials Project"}, "ground_state": {"method": "r²SCAN+U", "program": "dft", "energy_above_hull_meV_per_atom": 0, "band_gap_eV": 2.07, "magnetic_order": "antiferromagnetic"}, "run_times": {"this_property": ["HSE06 single point with band energies (28 atoms, 12 k-points, bands at 8 k-points, spin-polarised): 4.7 min on 16 vCPUs (AMD EPYC)."]}}